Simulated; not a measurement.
{"property": "binding of a point defect to a dislocation", "host": "C", "host_structure": "diamond-cubic", "dislocation": "Lomer edge dislocation", "burgers_vector": "1/2⟨110⟩, 2.52 Å long", "line": "⟨110⟩", "glide_plane": "{001}", "form": "5/7 ring (rings as seen along the line)", "defect": "interstitial O", "series": ["Interstitials at the Lomer edge dislocation in diamond, by defect", "Interstitial O at the dislocations of diamond, by dislocation", "Interstitial O at the Lomer edge dislocation in diamond-cubic elements, by host"], "definition": "The defect's energy in the perfect crystal less that at its best place found at the core, each over the same cell without it, so that a positive value means attraction. The defect is defined by the atoms added and removed, and may take any shape. The main value has the Fermi level at the middle of each method's own gap, and on each side the charge that HSE06 makes stable there, among those found. The cores' own bands keep their filling.", "cell": "A periodic cell of 560 atoms, 10.1 Å long along the line, has two straight dislocations of opposite sign. Each lies 12 Å from the nearest other, and the cell was strained to cancel its mean stress, except along the line. One dislocation takes the defect.", "method": "Plane-wave PAW DFT in our DFT code, at 0 K, with no vibrations or spin–orbit coupling. Every run has a cutoff of 330 eV (the middle of its fade, and below the program's default for many elements) and Gaussian smearing of 0.01 eV. r²SCAN relaxed the structures, at its own lattice. The values in HSE06 and a dielectric-dependent r²SCAN hybrid (17.3% exact exchange, which is 1/ε∞ in r²SCAN) are single points on those. Each supercell's energy follows our DFT code's search for lower electronic states, magnetic ones included. The reference is a perfect supercell of 576 atoms with the same length along the line. Forces are under 0.02 eV/Å, at the k-point (¼, ¼, ¼). Charged cells have Kumagai and Oba's correction, with r²SCAN's static permittivity (a mean of 5.8), and the two cells are aligned by the potential at the atoms farthest from the cores. A charge counts only where our own test finds its carriers bound to the defect, and not spread through the cell or along a core. A carrier that only a hybrid's own relaxation would trap is missed.", "search": "At the core the learned potential PET-MAD made 91 relaxations, from unlike hollows and other places and from random leaps. At each charge of the main search another learned potential relaxed 71 starts. In 8 more in all, the interstitial had changed places with a near atom. DFT relaxed 1 structures: the lowest of those. The perfect crystal was searched likewise, with 7 in DFT.", "known_errors": "This kind of calculation missed its small check against measurements. In Si, r²SCAN binds neutral O 44% and neutral B 90% more strongly than measured, and neutral Au 53% more weakly, though measurements average over sites. A weaker check of sites, mostly against images of nitride alloys, passed with 9 of 10: in eight cases in GaN, AlN and diamond (four from one experiment) r²SCAN puts the solute on the observed side of the core, as its size alone would, and in GaN it picks the dislocation that gathers more Al, but not the one that gathers more Mg. Binding energies in other hosts, and the charge levels, are unchecked. In 15 repeats, a cell with 1.8 times the atoms changed r²SCAN's binding by 0.025 eV (3%) on average, and by up to 0.08 eV (20%) for a charged dopant in GaAs. In 5, a longer line changed it by 0.016 eV (1%) on average. In 29 random cases, two searches from different seeds, one twice as wide and neither with exchanges of atoms, gave main values within 0.05 eV in 25. For a vacancy and an interstitial in SiC they differed by 0.6 and 0.7 eV (19 and 66%). In 6 cases the energy at some charge differed by over 0.1 eV, so the other charges and the levels are less sure. On 67 bindings in 14 semiconductors, r²SCAN in VASP differed by 0.024 eV (2%) on average, and at most by 0.18 eV (43%), for Cu in InP. That leaves out five in which VASP ended in another spin state, and those in which it gave no value. In 58 tests of r²SCAN, PBEsol and RPBE on small cells, these settings gave forces within 0.5% of those at 600 eV with the default cores.", "doubts": ["Some of these results are doubtful; see the notes after them."], "charge": {"at_the_core": 0, "in_the_perfect_crystal": 0}, "binding_energy_eV": {"r²SCAN": 7.87, "HSE06": 7.82, "dielectric-dependent r²SCAN hybrid": 7.95}, "agreement": "All find attraction. They span 0.13 eV, or 2% of their mean size.", "by_charge": {"+2": {"r²SCAN at the core": "not calculated", "r²SCAN in the perfect crystal": "leaves holes in a band"}, "+1": {"r²SCAN at the core": "not calculated", "r²SCAN in the perfect crystal": "3 C at 1.27–1.45 Å, 1.0 μB, and metastable, as freeing carriers to a band gains 1.10 eV"}, "0": {"r²SCAN at the core": "2 C at 1.33–1.37 Å, 0.0 μB", "r²SCAN in the perfect crystal": "2 C at 1.27 Å, 0.0 μB", "binding_eV": {"r²SCAN": 7.87, "HSE06": 7.82}}}, "charge_levels": {"about": "Transitions between the charges that count, in eV above the perfect crystal's valence edge, so with no shallow, hydrogen-like ones. HSE06 has only the charges that r²SCAN makes stable in or near its gap, at the core or in the crystal. The core's are given only within the window in which the clean core stays neutral, as judged by the clean array's bands and by opening a bond to trap two carriers.", "r²SCAN": {"crystal's_gap": 4.38, "in_the_perfect_crystal": "none found", "window": [0.05, 3.5], "at_the_core": "none found", "binding_eV_with_the_Fermi_level_at_the_window's_ends": [7.87, 7.87]}, "HSE06": {"crystal's_gap": 5.29, "in_the_perfect_crystal": "none found", "window": [0.03, 4.49], "at_the_core": "none found", "binding_eV_with_the_Fermi_level_at_the_window's_ends": [7.82, 7.82]}}, "structures_in_r²SCAN": {"about": "Of the main states. Atoms are given in Å from the guest, with z along the line, and at the core y normal to {001}. The crystal's nearest neighbours are 1.54 Å apart. An interstitial's clean site is the six nearest atoms of the clean cell. A Löwdin charge depends on its basis, and suits only a comparison of the two places.", "clean_core": {"period_ang": 2.52, "in_5.03_ang_of_line": {"rings_of_3_4_5_or_7_atoms": {"5": 4, "7": 4}, "atoms_without_their_four_usual_neighbours": {}}, "shortest_and_longest_bonds_ang": {"C–C": [1.44, 1.79]}, "least_and_greatest_bond_angle_deg": [98, 129]}, "at_the_core": {"ang_from_the_core's_middle": 0.8, "side": "away from the extra half-plane (stretched)", "clean_site's_Voronoi_volume_percent_over_the_crystal's": 14.1, "electron's_potential_energy_at_the_clean_site_over_the_far_atoms'_eV": -0.39, "nearest_atoms": "2 C at 1.33–1.37 Å", "host_atoms_that_moved_over_0.3_bonds": 0, "Lowdin_charge_e": -0.33, "moment_added_to_the_cell_muB": 0.0, "atoms": ["O 0.00 0.00 0.00", "C -0.80 -1.07 0.00", "C 1.36 0.15 0.00", "C 1.44 0.95 1.29", "C 1.44 0.95 -1.29", "C -2.16 -0.12 0.00", "C -0.57 -1.91 1.27", "C -0.57 -1.91 -1.27", "C 0.39 2.02 -1.26", "C 0.39 2.02 1.26", "C 2.34 -1.00 0.00", "C -1.24 1.97 -1.25", "C -1.24 1.97 1.25", "C -2.21 0.81 1.26", "C -2.21 0.81 -1.26", "C -0.53 -0.93 2.50", "C -0.53 -0.93 -2.50", "C 1.17 0.01 -2.50", "C 1.17 0.01 2.50"]}, "in_the_perfect_crystal": {"nearest_atoms": "2 C at 1.27 Å", "host_atoms_that_moved_over_0.3_bonds": 0, "Lowdin_charge_e": -0.3, "moment_added_to_the_cell_muB": 0.0, "relaxation_volume_from_the_cell's_pressure_ang3": 10.0, "atoms": ["O 0.00 0.00 0.00", "C 0.00 1.19 -0.44", "C 0.00 -1.19 -0.44", "C -0.76 1.51 0.86", "C 0.76 -1.51 0.86", "C -1.48 -1.44 -0.45", "C 1.48 1.44 -0.45", "C 0.00 0.81 2.07", "C 0.00 -0.81 2.07", "C 0.74 -1.39 -1.72", "C -0.74 1.39 -1.72", "C 2.14 0.79 0.81", "C -2.14 -0.79 0.81", "C -2.16 0.81 0.81", "C 2.16 -0.81 0.81"]}}, "notes_on_the_results": {"doubts": ["So whatever happens over about 5 Å from a core may owe more to the cell than to a lone dislocation."]}, "run_times": ["r²SCAN relaxation of the host alone in the dipole's cell, with a search for lower electronic states, in our DFT code (560 atoms): 339 s on 8 vCPUs (AMD EPYC).", "a search of a defect's sites and shapes, with the learned potential PET-MAD, 2 runs (560 to 576 atoms): 397 to 946 s each on 16 vCPUs (AMD EPYC, Intel Xeon).", "r²SCAN relaxation of the defect in the dipole's cell, with a search for lower electronic states, in our DFT code (561 atoms): 14 s on one H100.", "relaxations with a learned potential, and not DFT, 9 runs (561 to 577 atoms): 4 to 45 s each on one shared H100.", "HSE06 single point of the defect in the dipole's cell, with a search for lower electronic states, in our DFT code (561 atoms): 23 s on one H100.", "HSE06 single point of the host alone in the dipole's cell, with a search for lower electronic states, in our DFT code (560 atoms): 21 s on one H200.", "r²SCAN relaxation of carriers that the clean core traps, in the dipole's cell, with a search for lower electronic states, in our DFT code, 2 runs (560 atoms): 445 to 2,390 s each on 8 vCPUs (AMD EPYC).", "dielectric-dependent r²SCAN hybrid single point of the defect in the dipole's cell, with a search for lower electronic states, in our DFT code (561 atoms): 27 s on one H100.", "dielectric-dependent r²SCAN hybrid single point of the host alone in the dipole's cell, with a search for lower electronic states, in our DFT code (560 atoms): 33 s on one H200.", "r²SCAN relaxation of the host alone in the perfect supercell, with a search for lower electronic states, in our DFT code (576 atoms): 261 s on 8 vCPUs (AMD EPYC).", "r²SCAN relaxation of the defect in the perfect supercell, with a search for lower electronic states, in our DFT code, 7 runs (577 atoms): 15 to 40 s each on one H100.", "HSE06 single point of the defect in the perfect supercell, with a search for lower electronic states, in our DFT code (577 atoms): 24 s on one H100.", "HSE06 single point of the host alone in the perfect supercell, with a search for lower electronic states, in our DFT code (576 atoms): 25 s on one H200.", "dielectric-dependent r²SCAN hybrid single point of the defect in the perfect supercell, with a search for lower electronic states, in our DFT code (577 atoms): 28 s on one H100.", "dielectric-dependent r²SCAN hybrid single point of the host alone in the perfect supercell, with a search for lower electronic states, in our DFT code (576 atoms): 42 s on one H200."]}